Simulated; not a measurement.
{"formula": "Mo3Si", "space_group": "Pm-3n", "property": "surface energy and work function", "of": {"face": "(1 1 0)", "terminations": ["Si, with Mo at 0.86 Å beneath it as cut", "Mo, with Mo at 0.86 Å and Mo at 1.73 Å beneath it as cut"]}, "method": {"name": "r²SCAN on a slab", "program": "dft", "known_error": "In our r²SCAN tests, work functions were 0.2 eV too low on average and up to 0.7 (37 faces of 16 crystals), and five elements' mean surface energies within 21% of measurement; compounds' are untested."}, "notes": ["The surface stress is rough: in our test on one face of a metal, it went from 0.8 to 1.9 N/m with the mesh and the thickness.", "The slab's two sides differ, so its energy and stress are their means, and any pair of numbers is in the order of the terminations.", "The slab is bare and stoichiometric. A learned potential (PET-OMat) chose its cut and starting positions, from which r²SCAN relaxed it, with its middle held. A reconstruction may have been missed, and no other thickness was tried."], "values": {"mean_surface_energy_J_per_m2": 2.88, "work_function_eV": [4.64, 3.84], "mean_tensile_surface_stress_averaged_over_directions_N_per_m": 2.9, "outer_atoms_move_out_from_slab_middle_A": [{"Si": -0.23}, {"Mo": -0.15}]}, "structure": {"cell": {"a": 4.885}, "sites": [["Mo", "6c", 0.25, 0, 0.5], ["Si", "2a", 0, 0, 0]], "relaxed_in": "r²SCAN", "starting_structure": "a measured one from the Crystallography Open Database", "slab": {"atoms": 24, "thickness_A": 10.4, "surface_cell": {"a": 4.88, "b": 6.91, "gamma": 90.0}}}, "ground_state": {"method": "r²SCAN", "program": "dft", "energy_above_hull_meV_per_atom": 0, "magnetic_order": "none"}, "notes_on_the_results": {"notes": ["The cut breaks 35.6 Mo–Si (2.73 Å) and 29.6 Mo–Mo (2.44 to 2.99 Å) bonds per nm², for the two new faces together.", "Another cut of this face gives 2.77 J/m²."]}, "run_times": {"this_property": ["The learned potential PET-OMat, first guess at the structure, which DFT may not use (8 atoms): 6 s on 4 vCPUs (Intel Xeon).", "The learned potential PET-OMat, screening and relaxations of candidate slabs, 3 runs (at most 112 atoms): from 34 s (1 face) to 2.1 min (8 faces) on 16 vCPUs (Intel Xeon), summing to 3.5 min.", "r²SCAN relaxation in a fixed cell, 5 runs (cell with vacuum): from 77 s (24 atoms, 48 k-points, 4 steps) to 8.7 min (48 atoms, 36 k-points, 6 steps) on 16 vCPUs, summing to 17 min.", "r²SCAN single point, 6 runs: from 22 s (16 atoms, 896 k-points) to 1.7 min (48 atoms, 56 k-points, cell with vacuum) on 16 vCPUs, summing to 5.7 min.", "r²SCAN single point, 3 runs (8 atoms): from 37 s (2,016 k-points) to 2.3 min (1,848 k-points) on 4 vCPUs (Intel Xeon), summing to 4.2 min.", "Together these used 7.2 vCPU-hours.", "These runs were for 5 cuts of its faces together."]}}